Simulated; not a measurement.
{"formula": "CaCoIrAs2", "space_group": "I-4m2", "property": "relaxed structure and formation energy", "method": {"name": "r²SCAN", "program": "dft", "known_error": "On magnetic metals in our tests, it missed measured formation enthalpies by 0.08 eV per atom and volumes by 2% on average. Its competing phases and elements may have used any of our builds. Put on one zero, their energies agreed within 0.13 meV per atom in nine of ten, but about one magnetic run in fifty ended in another state."}, "notes": ["A learned potential took the relaxation's first steps, and DFT finished it. No distortion of lower symmetry was looked for, except any that an order of spins or orbitals brings, so the crystal may be unstable against one.", "The values with spin–orbit coupling rest on a further run, with no atom moved and the spins started along c. All the others leave it out.", "The hull is built from a list of measured and predicted phases of these elements, in the same method. Most of those were relaxed by a learned potential and then loosely by DFT, which in a few left the potential's cell as it was.", "In our tests the cohesive energies of 22 transition metals missed by 0.4 eV per atom on average, and a compound carries its elements' errors in proportion.", "The states at the Fermi level are averaged over about 0.1 eV.", "Our list of phases has no other structure of this formula, so none was compared.", "r²SCAN puts the magnetic metals Cr, Fe and Co too low in energy beside many of their compounds, so one that has been made can seem unstable, most of all where that element is among its competing phases. In our tests, the formation energies of CoSb, Co₂P, Zr₂Co, HfCo₂, FeGe, FeSi and Cr₃Si lay about 0.1 to 0.2 eV per atom above measured ones, but those of Pt's alloys with Cr or Fe (CrPt₃, FePt, FePt₃ and Fe₃Pt) lay about as far below."], "caution": "Some of these results are doubtful; see the notes after them.", "structure": {"cell": {"a": 4.111, "c": 10.451}, "sites": [["Ca", "2a", 0, 0, 0], ["Co", "2c", 0, 0.5, 0.25], ["Ir", "2d", 0, 0.5, 0.75], ["As", "4e", 0, 0, 0.3696]], "relaxed_in": "r²SCAN", "before_relaxation": {"source": "a calculated one from the Alexandria database", "space_group": "I-4m2", "cell": {"a": 3.944, "c": 11.777}, "sites": [["Ca", "2a", 0, 0, 0], ["Co", "2c", 0, 0.5, 0.25], ["Ir", "2d", 0, 0.5, 0.75], ["As", "4e", 0, 0, 0.3688]]}}, "values": {"formation_energy_eV_per_atom": -0.602, "energy_above_hull_meV_per_atom": 98, "cohesive_energy_eV_per_atom": 4.54, "band_gap_eV": 0.0, "states_at_fermi_level_per_eV_per_atom": 0.35, "unenhanced_sommerfeld_coefficient_mJ_per_K2_per_mol_of_atoms": 0.83, "density_g_per_cm3": 8.29, "volume_Å3_per_atom": 17.67, "magnetic_order": "antiferromagnetic", "kind_of_order_is_decided_in_this_method": true, "net_moment_μB_per_formula_unit": 0.0, "formation_energy_with_spin_orbit_eV_per_atom": -0.593, "band_gap_with_spin_orbit_eV": 0.0, "states_at_fermi_level_with_spin_orbit_per_eV_per_atom": 0.39, "dimensions_of_bonding": 3, "is_polar": false, "nearest_neighbours_Å": {"Co–As": 2.41, "Ir–As": 2.41, "Ca–As": 3.21}, "neighbours": {"Ca": "8 As at 3.21 Å", "Co": "4 As at 2.41 Å and 4 Ir at 2.91 Å [CoAs₄ tetrahedron, angles 106 to 117°]", "Ir": "4 As at 2.41 Å and 4 Co at 2.91 Å [IrAs₄ tetrahedron, angles 106 to 117°]", "As": "2 Co at 2.41 Å, 2 Ir at 2.41 Å, 1 As at 2.72 Å and 4 Ca at 3.21 Å"}, "shortest_distances_of_other_pairs_Å": {"Ca–Co": 3.32, "Ca–Ir": 3.32}, "lowest_mixture_of_other_formulas": [{"formula": "IrAs2", "space_group": "P2_1/c", "share_of_atoms": 0.3, "formation_energy_eV_per_atom": -0.555, "structure_is_from": "the Materials Project"}, {"formula": "Ca4As3", "space_group": "Pbam", "share_of_atoms": 0.263, "formation_energy_eV_per_atom": -1.372, "structure_is_from": "the Materials Project"}, {"formula": "Ca4Ir8As7", "space_group": "P2_1/m", "share_of_atoms": 0.237, "formation_energy_eV_per_atom": -0.728, "structure_is_from": "the Materials Project"}, {"formula": "Co", "share_of_atoms": 0.2}], "energy_above_that_mixture_meV_per_atom": 98}, "notes_on_the_results": {"notes": ["Through its 8 As, Ca shares faces with 4 Ca, edges with 4 Ca, 4 Co and 4 Ir, and corners with 8 Co and 8 Ir. Through its 4 As, Co shares edges with 4 Ca and 4 Ir, and corners with 8 Ca and 4 Co (Co–As–Co 117°). Through its 4 As, Ir shares edges with 4 Ca and 4 Co, and corners with 8 Ca and 4 Ir (Ir–As–Ir 117°).", "The formation energy is relative to fcc Ca, ferromagnetic fcc Co (lower in r²SCAN than its usual form), fcc Ir and black As (not its usual form).", "Only some starts reach its moments, and DFT often gives such a metal moments that the real one lacks, so this one's may not be real."]}, "run_times": {"relaxation_and_ground_state": ["The learned potential PET-OMat, first guess at the structure, which DFT may not use (5 atoms): 10 s on 4 vCPUs (AMD EPYC).", "r²SCAN single point, 22 runs: from 5 s (5 atoms, 392 k-points, light settings) to 26 s (10 atoms, 200 k-points, spin-polarised, light settings) on 4 vCPUs (AMD EPYC), summing to 5.2 min.", "r²SCAN single point, 5 runs (10 atoms, spin-polarised): from 15 s (288 k-points, light settings) to 40 s (540 k-points) on 16 vCPUs (AMD EPYC), summing to 1.8 min.", "r²SCAN relaxation, 2 runs (5 atoms, 6 steps): 16 s (972 k-points) and 18 s (400 k-points) on 4 vCPUs (AMD EPYC).", "r²SCAN relaxation, 7 runs (spin-polarised): from 17 s (5 atoms, 512 k-points, 6 steps) to 57 s (10 atoms, 225 k-points, 6 steps) on 16 vCPUs, summing to 4.1 min.", "r²SCAN single point with band energies (10 atoms, 560 k-points, bands at 207 k-points, spin-polarised): 45 s on 16 vCPUs (AMD EPYC).", "r²SCAN single point with density of states (10 atoms, 5×5×5 k-mesh, 10×10×10 k-mesh for the density of states, spin-polarised): 25 s on 16 vCPUs (AMD EPYC).", "r²SCAN+SOC single point with density of states (10 atoms, 5×5×5 k-mesh, 10×10×10 k-mesh for the density of states): 58 s on 16 vCPUs (AMD EPYC).", "Together these used 2.5 vCPU-hours."]}}